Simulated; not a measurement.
{"step": "SiI2* → SiI* + I*", "face": "tetragonal MoSi₂(110)", "about": "Part of a network of reactions for the thermal atomic layer deposition of MoSi2 on itself. The slab was cut from the crystal at rev-vdW-DF2's lattice (a = 3.215, c = 7.867 Å), and is 6.8 Å thick, with its lowest 50% of atoms held and Mo and Si outermost. In rev-vdW-DF2 its surface energy is 8% above that of the lowest face that was tried, (112), at chemical potentials midway between those of the film's equilibria with its two neighbouring solids. In rev-vdW-DF2's tests of this slab with Cl, CO and an adatom, a finer k-mesh than the energies' moved an energy of adsorption by up to 0.005 eV (0.2%), a wider cell (where the site was the same) by 0.007 eV (0.3%), and more held layers by 0.04 eV (2.1%), where the percentages are of those energies' mean size. The film is taken to be this form of the crystal, though it may grow in another, or be amorphous.", "method": "Plane-wave PAW DFT in our DFT code. rev-vdW-DF2 made the structures and vibrations, from starts that learned potentials proposed, and r²SCAN+rVV10, optB88-vdW and RPBE are single points on those structures. optB88-vdW is close kin to rev-vdW-DF2, so their agreement shows little, and RPBE has no dispersion, so it binds large fragments too weakly. A star marks what is adsorbed. Each fragment is alone in its cell on a clean face, where a film that grows is crowded and rough. Energies are electronic, with no zero-point energy unless they say so. The slab is Mo28Si56, with its lowest 42 atoms held, in a cell of 1.25 nm² by 22.5 Å, with a dipole correction. Its k-mesh is 2×2 shifted for structures and 3×3 for energies, which are extrapolated from a Gaussian smearing of 0.2 eV. Each energy had a search for lower electronic states. rev-vdW-DF2's also tested for a magnet, and the other methods have spin only where it found one. Wavenumbers are with the slab held still, so by the reduced mass the stretch of a bond to one of its atoms is too low, by up to about half where that atom is much the lighter. Reactants and products are each at their lowest found, and apart, from runs that aren't among those timed here. Free molecules and solids were relaxed in rev-vdW-DF2 too, in cells and meshes of their own, and each method has one cutoff for them and the slab. Atoms count as bonded within 1.22 times the sum of their covalent radii plus 0.1 Å, and hollows of different stacking aren't told apart.", "search": "The learned potential PET-MAD began 18 scans and 40 guesses with the bonds half made, and refined the lowest, which it also tried at 24 other places. Another learned potential climbed from 32 copies of the lowest tops. DFT tried 3 of the lowest paths, and a lower one may exist. Moves between sites and conformers are taken to be faster than the step. One calculator jumped between all these structures, which is the likely cause of any warning on its trajectory's energy.", "known_errors": ["Against 15 barriers of small molecules on Ru, Rh, Ir and NiAl, derived from measurements (three are those of functionals that match molecular beams, one of them RPBE), the mean absolute error was 0.41 eV (46% of the mean size) in rev-vdW-DF2, 0.50 (55%) in r²SCAN+rVV10, 0.35 (39%) in optB88-vdW and 0.16 (18%) in RPBE. On average rev-vdW-DF2 put the 7 from the gas 0.56 eV (77%) too low, the 5 splittings on the surface 0.29 eV (31%) too low and the 3 recombinations 0.28 eV (22%) too high. In rev-vdW-DF2, 29 differences between them of over 0.2 eV (0.87 on average) were 58% off, and 86% had the right sign. So rev-vdW-DF2 missed our pass mark (0.2 eV and 25%, with differences under 50% off and 85% right in sign). RPBE met it. Trends between faces are barely tested. No measured case had a halogen, a precursor or a large ligand, or was on Mo or a silicide.", "A random 162 steps were searched again on PET-MAD alone, about three times as hard and from another seed. In rev-vdW-DF2 its top was over 0.1 eV lower (about 14% of a typical barrier) in 24, and that much higher in 11. Only 10 of the lower ones were converged saddles that lead to the products, and those were at most 0.5 eV lower.", "As a test of the program alone, VASP made r²SCAN+rVV10 single points on the same structures for 1099 steps of smaller fragments without spin. Its barriers differed from our DFT code's by a mean 0.004 eV (0.6% of their mean size), and by at most 0.03."], "outcome": "The top is a saddle that was converged on DFT's forces, with a negative curvature along its mode. DFT relaxations from its two sides gave the structures before and after it. Those could stop at 0.05 eV/Å, so either may be a shelf and no true minimum.", "top_above_the_reactants_eV": {"rev-vdW-DF2": 0.01, "r²SCAN+rVV10": 0.0, "optB88-vdW": 0.01, "RPBE": 0.01, "range": "0.01 eV, of values near zero (0.01 eV without RPBE)"}, "top_above_the_free_molecule_eV": {"rev-vdW-DF2": -3.37, "r²SCAN+rVV10": -3.48, "optB88-vdW": -3.27, "RPBE": -2.08, "range": "1.40 eV, 46% of their mean size (0.21 eV without RPBE)", "signs": "agree"}, "reaction_energy_eV": {"rev-vdW-DF2": -0.23, "r²SCAN+rVV10": -0.4, "optB88-vdW": -0.27, "RPBE": -0.38, "range": "0.17 eV, 53% of their mean size (0.17 eV without RPBE)", "signs": "agree"}, "rates": {"about": "By transition-state theory, at kT/h over the highest in free energy of the top and the two sides, with no tunnelling, diffusion or count of equivalent paths. Where two fragments meet, a constant is per site, and is to be multiplied by both coverages. The adsorbate's atoms vibrate harmonically on a rigid slab, with imaginary modes and those under 50 cm⁻¹ raised to that, which understates the entropy of what is loosely bound.", "°C": [200, 300, 400], "forward": {"rev-vdW-DF2_zero_point_change_to_the_top_eV": 0.0, "rev-vdW-DF2_prefactor_over_the_top_at_300_°C_per_s": "1.9e+12", "log10_rate_constant_per_s": {"rev-vdW-DF2": [12.2, 12.2, 12.2], "r²SCAN+rVV10": [12.4, 12.3, 12.3], "optB88-vdW": [12.2, 12.2, 12.2], "RPBE": [12.2, 12.2, 12.2], "range": [0.2, 0.1, 0.1], "range_without_RPBE": [0.2, 0.1, 0.1]}}, "backward": {"rev-vdW-DF2_zero_point_change_to_the_top_eV": -0.01, "rev-vdW-DF2_prefactor_over_the_top_at_300_°C_per_s": "2.6e+12", "log10_rate_constant_per_s": {"rev-vdW-DF2": [9.9, 10.4, 10.7], "r²SCAN+rVV10": [8.3, 9.0, 9.5], "optB88-vdW": [9.5, 10.0, 10.4], "RPBE": [8.3, 9.1, 9.6], "range": [1.6, 1.4, 1.2], "range_without_RPBE": [1.6, 1.4, 1.2]}}, "from_the_gas": {"about": "Of an ideal gas that is trapped at every collision, and then either leaves or takes this step, on 15 sites a nm².", "collisions_per_site_and_s_at_10_Pa": [4800.0, 4400.0, 4000.0], "log10_chance_per_collision": {"rev-vdW-DF2": [0.0, 0.0, 0.0], "r²SCAN+rVV10": [0.0, 0.0, 0.0], "optB88-vdW": [0.0, 0.0, 0.0], "RPBE": [0.0, 0.0, 0.0], "range": [0.0, 0.0, 0.0], "range_without_RPBE": [0.0, 0.0, 0.0]}}}, "in_rev-vdW-DF2": {"apart": {"SiI2*": "I to 1 Mo (×2); Si to 1 Mo and 1 Si", "I*": "I to 1 Mo", "SiI*": "Si to 2 Mo and 2 Si; I to 1 Mo"}, "along_the_path": {"before": {"eV_against_the_top_on_the_structures_mesh": -0.01, "parting_I1–Si2_Å": 2.81, "bonded": "I to 1 Mo (×2); Si to 1 Mo and 1 Si"}, "top": {"eV_against_the_top_on_the_structures_mesh": 0.0, "parting_I1–Si2_Å": 3.06, "bonded": "I to 1 Mo (×2); Si to 1 Mo and 2 Si"}, "after": {"eV_against_the_top_on_the_structures_mesh": -0.28, "parting_I1–Si2_Å": 3.84, "bonded": "I to 1 Mo (×2); Si to 2 Mo and 2 Si"}}, "at_the_top": {"bonds_to_the_slab_Å": {"I1–Mo(s)": [2.84], "Si2–Si(s)": [2.3, 2.8], "Si2–Mo(s)": [2.54], "I3–Mo(s)": [2.89]}, "own_bonds_Å": {"I1–Si2": 3.06, "Si2–I3": 2.71}, "bader_charge_e": -0.38, "bader_charges_e": {"I1": -0.36, "Si2": 0.31, "I3": -0.33}, "work_function_eV": {"clean": 4.45, "with_it": 4.67}, "d_band_centre_of_the_bonded_atoms_when_clean_eV": -0.11, "largest_move_of_a_slab_atom_Å": 0.14, "wavenumbers_cm-1": "2 39 44 56 82 103 122 215 309", "structure_Å": "I1 0.00 0.00 2.72; Si2 -2.14 -2.02 1.89; I3 -0.88 -4.25 2.78; Mo(s) 0.63 0.12 -0.05; Si(s) -2.91 -3.95 0.02; Si(s) -0.95 -1.86 -0.07; Mo(s) -3.67 -1.41 -0.04; Mo(s) -0.26 -4.40 -0.04"}}, "notes": ["No barrier was sought between the gas and its adsorbed state."], "doubts": ["Some of these results are doubtful; see the notes after them."], "notes_on_the_results": {"doubts": ["On a rigid slab the saddle has no imaginary mode, so its lowest one is left out of the rates."]}, "run_times": ["a search for a fragment's poses with the learned potential PET-MAD (87 atoms): 373 s on 16 vCPUs (AMD EPYC).", "a search for a step's saddles with the learned potential PET-MAD (87 atoms): 575 s on 16 vCPUs (Intel Xeon).", "rev-vdW-DF2 search for a saddle and its ends in our DFT code, with the learned potential PET-MAD choosing the steps (87 atoms): 1,112 s on 16 vCPUs (AMD EPYC).", "rev-vdW-DF2 relaxation of a slab in our DFT code (84 atoms): 23 s on 16 vCPUs (AMD EPYC).", "rev-vdW-DF2 single point on a slab in our DFT code, with a search for lower electronic states, 3 runs (84 to 87 atoms): 35 to 324 s each on 16 vCPUs (AMD EPYC, Intel Xeon).", "r²SCAN+rVV10 single point on a slab in our DFT code, with a search for lower electronic states, 2 runs (84 to 87 atoms): 111 to 251 s each on 16 vCPUs (AMD EPYC, Intel Xeon).", "optB88-vdW single point on a slab in our DFT code, with a search for lower electronic states, 2 runs (84 to 87 atoms): 63 to 109 s each on 16 vCPUs (Intel Xeon).", "RPBE single point on a slab in our DFT code, with a search for lower electronic states, 2 runs (84 to 87 atoms): 36 to 101 s each on 16 vCPUs (AMD EPYC, Intel Xeon).", "searches for saddles and their ends with a learned potential, and not DFT (87 atoms): 13 s on one shared H100.", "rev-vdW-DF2 force constants of an adsorbate by finite differences in our DFT code (87 atoms): 206 s on 16 vCPUs (AMD EPYC)."]}